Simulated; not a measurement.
{"formula": "K2SrNpF8", "space_group": "Pmmm", "property": "magnetic ground state among collinear orders", "method": {"name": "r²SCAN", "program": "dft", "known_error": "On compounds of Ce, Yb and the actinides in our tests, it told rightly whether a magnet has a net moment or is an antiferromagnet in 29 of 41, and gave moments to 30 of 43 that have no magnetic order."}, "notes": ["The moments are spins alone, and a site's is that within a sphere whose radius is about 0.4 of its atom's shortest bond.", "The values with spin–orbit coupling rest on a further run, with no atom moved and the spins started along c. All the others leave it out. A small change in an actinide's spin doesn't show that the coupling matters little.", "A partly filled 5f shell has several states in r²SCAN, and a calculation can end in one that is up to 0.1 eV per atom above the lowest, with another gap and another ranking of the magnetic orders.", "The moments on neptunium are the spins alone, without the orbital moment, which opposes the spin and is usually as large or larger. The real moments on neptunium, and their order, may be quite different, or they may vanish.", "r²SCAN puts the filled 5f levels of neptunium too high and the empty ones too low, so the real gap may be much wider than r²SCAN's, as it was by 1.5 to 2 eV in our tests of three dioxides."], "caution": "Some of these results are doubtful; see the notes after them.", "structure": {"cell": {"a": 4.004, "b": 6.176, "c": 8.128}, "sites": [["K", "2q", 0, 0, 0.2416], ["Sr", "1f", 0.5, 0.5, 0], ["Np", "1h", 0.5, 0.5, 0.5], ["F", "2m", 0, 0.2712, 0], ["F", "2n", 0, 0.299, 0.5], ["F", "4v", 0.5, 0.2864, 0.2821]], "relaxed_in": "r²SCAN", "starting_structure": "a calculated one from the Alexandria database"}, "values": {"magnetic_order": "ferromagnetic", "kind_of_order_is_decided_in_this_method": false, "net_moment_μB_per_formula_unit": 3.0, "magnetisation_T": 0.17, "site_moments_μB": {"Np": 2.6}, "with_spin_orbit": {"sizes_of_spin_moments_μB": {"Np": 2.49}, "net_spin_moment_μB_per_formula_unit": 2.89}, "without_it_on_the_same_k_points": {"sizes_of_spin_moments_μB": {"Np": 2.6}, "net_spin_moment_μB_per_formula_unit": 3.0}, "list_of_orders": [{"order": "spins opposed in none of the Np–Np pairs at 4.00 Å, all at 6.18 Å and none at 8.13 Å", "energy_meV_per_magnetic_atom": 0.0}, {"order": "spins opposed in none of the Np–Np pairs at 4.00 Å, none at 6.18 Å and all at 8.13 Å", "energy_meV_per_magnetic_atom": 0.0}, {"order": "parallel spins", "energy_meV_per_magnetic_atom": 0}, {"order": "spins opposed in none of the Np–Np pairs at 4.00 Å, all at 6.18 Å and all at 8.13 Å", "energy_meV_per_magnetic_atom": 0.1}, {"order": "spins opposed in all of the Np–Np pairs at 4.00 Å, none at 6.18 Å and none at 8.13 Å", "energy_meV_per_magnetic_atom": 1.0}]}, "ground_state": {"method": "r²SCAN", "program": "dft", "energy_above_hull_meV_per_atom": 32}, "notes_on_the_results": {"notes": ["By their coarse meshes of k-points, the list's energies can be several meV off.", "The magnetic order is undecided, since the lowest states are too close to rank with confidence. One of them has opposed spins and no net moment, and the values are for another.", "This is the lowest state found from ten collinear starts. The list's distances and energies, per Np, are from rougher runs with fewer k-points, on the structure relaxed from parallel spins. With the full k-points, and relaxed only where that promised a gain, the best other state lies within 0.1 meV per Np of it. In the rougher runs, an opposed order at +1.1 meV per Np has a gap in r²SCAN that is 0.10 eV wider than parallel spins'. The list leaves out further states, from +1.0 up."]}}